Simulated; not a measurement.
{"what": "Modifying a surface, as before an etch: added HF, on α-quartz SiO₂(0001) with 9.7 geminal silanols per nm²", "coverage": "2 HF molecules in the cell, which is 1.4 per nm², or 2/7 for each (1×1) cell of the unreconstructed face", "series": "The coverage changes, through 1, 2, 4, 6 and 8 in the cell.", "method": "Plane-wave PAW DFT in our DFT code, with a smooth cutoff centred on 570 eV, a Γ-centred 2×2 mesh, a dipole correction, and Gaussian smearing of 0.02 eV, extrapolated to zero. Slabs and gases were relaxed in r²SCAN+rVV10. RPBE, rev-vdW-DF2 and HSE06 are single points on the r²SCAN+rVV10 structures and lattice, and of those only rev-vdW-DF2 has dispersion. The cell keeps the untreated lattice, so a modified layer can be strained. Energies have no zero-point, thermal or spin–orbit terms, and none is a barrier. Each slab's energy had a search for lower electronic states, spin-polarised ones included (a lighter one in HSE06). Each gas is the lowest of a few shapes, in each functional's own lowest spin, which needn't be the measured ground state.", "starting_surface": "H₂₈O₈₄Si₃₅, over 143.6 Å². The slab was cut from the bulk crystal, with five planes of Si. Its lowest layers are held at the bulk's places, and their cut bonds are capped with OH. Its top was annealed with the learned potential PET-MAD-S 1.6, and r²SCAN+rVV10 then chose among several forms.", "search": "Basin hopping with short anneals, on the learned potentials PET-MAD-XS and PET-MAD-S (1.6), which have no spin, tried 3,539 structures, with the added atoms on the surface, in its bonds and beneath it. From the lowest, 400 more were tried on another learned potential. The lowest structures with other added elements were also tried here, first on a learned potential. The surface's own atoms could move, but none was added or lost. A structure didn't count if a molecule had come off (but for a hydride that hydrogen bonds hold), if two like added atoms had bonded, if one lay among the held atoms, or if it stood over 6 Å above the starting top. DFT calculated 20 of them and relaxed 19, with PET-MAD-S choosing the optimiser's steps. The lowest in this cell needn't be the real surface's form, nor one that it can reach.", "known_errors": "This surface's values haven't been checked against measurements. On elemental metals, r²SCAN+rVV10 overbound 14 measured adatoms by a mean 12% of their bonds (0.41 eV), and RPBE erred by 5%. Against nine measured enthalpies of reactions among main-group gases, the bare electronic energies were off by a mean 2% (0.16 eV) in r²SCAN+rVV10, 8% in RPBE, 5% in rev-vdW-DF2 and 2% in HSE06. Against four of tungsten's fluorides, which also lack spin–orbit coupling, r²SCAN+rVV10 overbound by a mean 7% (0.9 eV). Removal energies haven't been checked against measurements, and aren't etch rates. They can jump by several eV between coverages, with how well the hole heals. Of about 1,600 whose remaining atoms another calculation also reached, a fifth were over 10% lower with the rest in its lowest known form. RPBE's removal energies can be far below the others'. In one test each on Si, TiN and HfO₂, relaxing the slabs in RPBE at its own volume raised them by 1, 5 and 19% (up to 0.65 eV), which closed under a fifth of that difference. A second search, twice as hard and from another seed, ended over 0.05 eV a cell above or below the first in 3 of 78 plain overlayers, and in 33 of 76 rebuilt layers. Those 33 differed by a median 3% of the mean reaction energy (0.04 eV), and four by over 10%. On the same structures and one k-point, VASP differed from our DFT code by a mean 0.7% in both 173 reaction energies (0.01 eV) and 100 removal energies (0.03 eV).", "lowest_structure_in_r²SCAN+rVV10": "The added atoms lie on the surface, and break none of its back bonds. Still whole: 0 of the 2 HF. Formed, and still on the surface: 2 H₂O.", "reaction_energies_eV (negative is downhill)": [{"reaction": "HF(g) → HF(surface, split or whole)", "mean_from_the_starting_surface": {"r²SCAN+rVV10": -0.74, "RPBE": -0.52, "rev-vdW-DF2": -0.64, "HSE06": -0.6}, "methods_on_its_sign": "they agree", "mean_from_1_to_2_in_the_cell": {"r²SCAN+rVV10": -0.75, "RPBE": -0.56, "rev-vdW-DF2": -0.66, "HSE06": -0.6}}], "taking_off_an_atom": {"about": "The energy to take one atom of the surface into the gas, alone or with ligands from within 5 Å. PET-MAD-S ranked up to 12 unlike atoms that have enough within that reach, mostly with only their own and the nearest others, and DFT relaxed what the easiest of those left behind. That had no further search, so each value is an upper bound on its reaction's energy in this cell. A lone atom was taken from a modified site. Bonds and moves are net changes, since a like atom can drop into the hole. Only these products were tried.", "from_this_surface": [{"leaves_as": "H₂O(g)", "its_unpaired_electrons_in_r²SCAN+rVV10": 0, "energy_eV": {"r²SCAN+rVV10": 0.7, "RPBE": 0.36, "rev-vdW-DF2": 0.65, "HSE06": 0.53}, "methods_on_the_sign": "they agree", "its_ligands": "It had 2 of its 2 ligands already.", "atoms_tried": 12, "largest_move_of_the_rest_Å": 0.62}]}, "the_modified_layer": {"about": "All in r²SCAN+rVV10, as means over each group. For the surface's own atoms, two numbers are the values before and after the modification. Bonds are judged by distance. A back bond joins two of the starting surface's atoms, other than H and terminal groups, and counts as broken once it's 25% longer or another atom has gone into it. ICOHP (more negative for a stronger covalent bond, and not a bond energy) and the bond order ICOBI come from our DFT code's own, still provisional projection, and compare only between bonds of the same elements. Bader's charges are left out where their basins are in doubt. Löwdin's depend on the projection, and show only trends.", "added_atoms": [{"atoms": "2 F, bonded to 1 Si", "height_over_those_Å": 0.6, "Bader_charge_e": -0.87, "Löwdin_charge_e": -0.48, "F–Si": {"length_Å": 1.582, "ICOHP_eV": -8.92, "ICOBI": 0.65}}, {"atoms": "2 H, bonded to 1 O", "height_over_those_Å": 0.54, "Bader_charge_e": 0.59, "Löwdin_charge_e": 0.43, "H–O": {"length_Å": 0.961, "ICOHP_eV": -9.13, "ICOBI": 0.82}}], "lowest_and_highest_added_atom_over_the_starting_top_Å": [-0.51, 2.02], "mean_distance_to_the_nearest_like_added_atom_Å": {"H": 4.81, "F": 4.94}, "the_surface's_atoms": [{"atoms": "2 lifted O, bonded to 1 H of the added atoms", "rise_Å": 1.76, "Bader_charge_e": [-1.5, -1.19], "change_of_Löwdin_charge_e": 0.08}, {"atoms": "2 Si, bonded to 1 F of the added atoms", "rise_Å": -0.06, "Bader_charge_e": [3.35, 3.36], "change_of_Löwdin_charge_e": 0.07, "back_bonds_an_atom": {"before": 2.0, "kept": 2.0}, "kept_back_bonds": {"to": "O", "length_Å": [1.62, 1.609], "ICOHP_eV": [-8.92, -9.14], "ICOBI": [0.742, 0.766]}}], "broken_back_bonds_in_the_cell": 0, "held_by_hydrogen_bonds_alone": {"H₂O": 2}}, "levels_eV": {"about": "The edges are the highest filled and lowest empty levels on the mesh, from the vacuum over the top face. The whole slab's are often states of its untreated back. They are a thin slab's, which may be surface states, and aren't the bulk's ionisation energy or electron affinity.", "edges": {"r²SCAN+rVV10": {"before": {"whole_slab": [-8.36, -1.91]}, "after": {"whole_slab": [-7.96, -1.57]}}, "HSE06": {"before": {"whole_slab": [-9.29, -1.64]}, "after": {"whole_slab": [-8.89, -1.33]}}}, "rise_of_the_vacuum_level_over_the_held_atoms'_potential": {"r²SCAN+rVV10": -0.34, "RPBE": -0.33, "rev-vdW-DF2": -0.34, "HSE06": -0.34}}, "other_structures": {"others_that_r²SCAN+rVV10_relaxed_to_within_0.01_to_0.2_eV_a_cell": 8, "some_with_other_sites_or_bonds (which needn't be the next lowest)": [{"r²SCAN+rVV10_energy_above_this_one_eV_a_cell": 0.12, "added_atoms": "1 F bonded to 1 H; 1 F bonded to 1 Si; 1 H bonded to 1 F; 1 H bonded to 1 O. Broken bonds of the surface's own: 0."}]}, "structure": {"about": "Relaxed in r²SCAN+rVV10, in Cartesian Å, and without its 77 deepest atoms.", "cell": [[12.878, 0.0, 0.0], [-6.439, 11.153, 0.0], [0.0, 0.0, 29.0]], "added": ["H -1.51 7.46 13.31", "H 6.83 9.06 13.27", "F 4.66 10.68 10.85", "F -3.56 9.03 10.78"], "others": ["O 6.43 9.78 12.76", "O -1.85 8.16 12.74", "H 5.67 9.38 12.30", "H -2.60 7.77 12.27", "H -5.41 10.79 11.95", "H -0.76 9.23 11.94", "O 4.49 7.86 11.52", "O 9.05 6.24 11.50", "O 1.73 0.13 11.44", "O -0.07 9.71 11.41", "H 3.53 7.92 11.40", "H 8.09 6.26 11.35", "O 0.66 4.89 11.31", "O 5.28 3.31 11.31", "H 8.84 1.59 11.30", "H 4.32 3.14 11.30", "H 1.94 1.92 11.28", "O 9.80 1.77 11.27", "H -0.29 4.71 11.25", "H 6.56 0.30 11.23", "H 10.31 3.48 11.16", "H 5.74 5.06 11.14", "H 1.02 6.66 11.12", "O 2.35 2.76 11.01", "O 6.94 1.17 10.99", "O 1.44 7.52 10.94", "O -2.12 4.30 10.86", "O 6.17 5.89 10.85", "Si 0.71 8.81 10.31", "Si 5.32 7.17 10.30", "Si 1.59 4.00 10.30", "Si -2.97 5.57 10.30", "Si 6.18 2.41 10.28", "Si -4.02 10.44 10.24", "Si 10.64 0.89 10.20", "O -1.78 6.55 9.80", "O 2.82 4.91 9.78", "O 6.50 8.15 9.78", "O 7.41 3.31 9.77", "O -0.90 1.67 9.76", "O 1.93 9.72 9.74", "O 3.73 0.07 9.73", "O 4.32 6.89 9.06", "O -0.29 8.51 9.06", "O 8.93 5.28 9.04", "O 0.65 3.63 9.04", "O 5.23 2.04 9.02", "O -5.01 10.21 8.99", "O 9.75 0.59 8.90", "Si -1.33 7.41 8.51", "Si 3.27 5.79 8.51", "Si 7.86 4.20 8.50", "Si -0.43 2.57 8.49", "Si 6.90 9.02 8.48", "Si 4.15 0.98 8.47", "Si 2.28 10.58 8.43", "O 2.85 1.70 7.85", "O -1.72 3.28 7.84", "O -2.63 8.09 7.84", "O 1.98 6.48 7.84", "O 5.57 9.66 7.83", "O 7.39 0.09 7.83", "O 6.58 4.90 7.83", "O -0.61 6.49 7.39", "O 3.99 4.88 7.38", "O 7.66 8.12 7.38", "O 8.57 3.29 7.36", "O 0.26 1.67 7.34", "O 4.83 0.10 7.30", "O 2.99 9.68 7.30"]}, "beyond_DFT": {"method": "The RPA is exact exchange and the random-phase approximation's correlation on PBEsol's orbitals, in our DFT code, as single points without spin on the r²SCAN+rVV10 structures, and rSE adds renormalised single excitations. The slabs have one shifted k-point, or 2×2 where that needed a large correction, and 10 Å or more of vacuum, and the response a cutoff of 200 eV, with our DFT code's own corrections for the mesh and that cutoff. A 2×2 mesh moved three such energies by at most 2%, and six with large corrections by 1 to 22% (about 0.02 eV at most). 400 eV moved three on Si(100) by about 1%. These values haven't been checked against measurements.", "k_mesh": "1×1", "reaction": "HF(g) → HF(surface, split or whole)", "mean_from_the_starting_surface_eV": {"RPA": -0.64, "RPA+rSE": -0.71}}, "run_times": ["r²SCAN+rVV10 relaxation of the starting surface in our DFT code, with other functionals' single points (147 atoms): 411 s on 16 vCPUs (AMD EPYC).", "r²SCAN+rVV10 relaxations of a gas in our DFT code, with other functionals' single points, 2 runs (2 to 3 atoms): 800 to 1,851 s each on 8 vCPUs (AMD EPYC).", "relaxations with the treatment undone, on the learned potential PET-MAD-S (1.6): 53 s on 16 vCPUs (Intel Xeon).", "HSE06 single points in our DFT code, from r²SCAN+rVV10's states (147 atoms): 38 s on one H200.", "basin hopping on the learned potentials PET-MAD-XS and PET-MAD-S (1.6), 2 runs (151 atoms): 2,071 to 2,634 s each on 16 vCPUs (AMD EPYC).", "random changes to structures, with no calculation, 2 runs: 9 to 10 s each on 4 vCPUs (AMD EPYC).", "relaxations with a learned potential, and not DFT, 3 runs (151 atoms): 2 to 38 s each on one shared H100.", "r²SCAN+rVV10 relaxations of a coverage's candidates in our DFT code, with other functionals' single points (151 atoms): 2,829 s on 16 vCPUs (AMD EPYC).", "r²SCAN+rVV10 relaxations of the surfaces that products leave behind, in our DFT code, with other functionals' single points (148 atoms): 963 s on 16 vCPUs (AMD EPYC).", "HSE06 single points in our DFT code, from r²SCAN+rVV10's states (151 atoms): 62 s on one H100.", "the RPA on PBEsol's orbitals, in our DFT code (151 atoms): 66 s on one H100.", "the RPA on PBEsol's orbitals, in our DFT code, 2 runs (2 to 147 atoms): 10 to 59 s each on one H200."]}